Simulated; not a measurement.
{"formula": "Mg4Ni5Sn6", "space_group": "R3m", "property": "relaxed structure and formation energy", "method": {"name": "r²SCAN", "program": "dft", "known_error": "On alloys and other crystals with few anions or none in our tests, it missed measured formation enthalpies by 0.05 eV per atom and volumes by 1.5% on average. Its competing phases and elements may have used any of our builds. Put on one zero, their energies agreed within 0.13 meV per atom in nine of ten, but about one magnetic run in fifty ended in another state."}, "notes": ["A learned potential took the relaxation's first steps, and DFT finished it. No distortion of lower symmetry was looked for, except any that an order of spins or orbitals brings, so the crystal may be unstable against one.", "The values with spin–orbit coupling rest on a further run, with no atom moved. All the others leave it out.", "The hull is built from a list of measured and predicted phases of these elements, in the same method. Most of those were relaxed by a learned potential and then loosely by DFT, which in a few left the potential's cell as it was.", "In our tests the cohesive energies of 22 transition metals missed by 0.4 eV per atom on average, and a compound carries its elements' errors in proportion.", "The states at the Fermi level are averaged over about 0.1 eV.", "A label such as Mg1 counts that element's sites, in the structure's order.", "The formation energy is relative to hcp Mg, ferromagnetic fcc Ni and grey Sn.", "Our list of phases has no other structure of this formula, so none was compared.", "r²SCAN puts grey tin, the reference for Sn, about 0.1 eV per atom too far below white tin, the metal (against the real difference in Mehl et al., arXiv:2010.07168). So a metal's formation energy can be about 0.1 eV too high for each Sn atom, as our fit to measured intermetallics also finds, with a wide scatter. That changes its energy above the hull only where elemental Sn is a competing phase."], "values": {"formation_energy_eV_per_atom": -0.243, "energy_above_hull_meV_per_atom": 5, "cohesive_energy_eV_per_atom": 3.55, "band_gap_eV": 0.0, "states_at_fermi_level_per_eV_per_atom": 0.46, "unenhanced_sommerfeld_coefficient_mJ_per_K2_per_mol_of_atoms": 1.07, "density_g_per_cm3": 6.49, "volume_Å3_per_atom": 18.81, "magnetic_order": "none", "formation_energy_with_spin_orbit_eV_per_atom": -0.241, "band_gap_with_spin_orbit_eV": 0.0, "states_at_fermi_level_with_spin_orbit_per_eV_per_atom": 0.46, "dimensions_of_bonding": 3, "is_polar": true, "nearest_neighbours_Å": {"Ni–Sn": 2.57, "Mg–Ni": 2.59}, "neighbours": {"Mg1 and Mg2": "4 Ni at 2.59 to 2.77 Å and 6 Sn at 3.00 to 3.03 Å", "Mg3 and Mg4": "4 Ni at 2.62 to 2.63 Å and 6 Sn at 3.03 to 3.05 Å", "Ni1, Ni3 and Ni5": "4 Mg at 2.59 to 2.63 Å and 4 Sn at 2.57 to 2.64 Å", "Ni2": "7 Sn (3 at 2.62, 3 at 2.70 and 1 at 2.74 Å) and 1 Mg at 2.77 Å", "Ni4": "5 Sn (3 at 2.58, 1 at 2.60 and 1 at 2.68 Å) and 3 Mg at 2.67 Å", "Sn1, Sn3 and Sn5": "4 Ni at 2.62 to 2.68 Å and 6 Mg at 3.01 to 3.05 Å", "Sn2": "4 Ni (3 at 2.58 and 1 at 2.74 Å), 3 Mg at 3.00 Å and 3 Sn at 3.13 Å", "Sn4": "4 Ni (1 at 2.60 and 3 at 2.62 Å) and 6 Sn (3 at 3.12 and 3 at 3.13 Å)", "Sn6": "4 Ni (1 at 2.57 and 3 at 2.70 Å), 3 Mg at 3.02 Å and 3 Sn at 3.12 Å"}, "lowest_mixture_of_other_formulas": [{"formula": "MgNiSn", "space_group": "Pnma", "share_of_atoms": 0.8, "formation_energy_eV_per_atom": -0.274, "structure_is_from": "Alexandria"}, {"formula": "NiSn", "space_group": "P6_3/mmc", "share_of_atoms": 0.133, "formation_energy_eV_per_atom": -0.21}, {"formula": "Sn", "share_of_atoms": 0.067}], "energy_above_that_mixture_meV_per_atom": 5}, "structure": {"cell": {"a": 4.3, "c": 52.85}, "sites": [["Mg", "3a", 0, 0, 0], ["Mg", "3a", 0, 0, 0.1973], ["Mg", "3a", 0, 0, 0.3984], ["Mg", "3a", 0, 0, 0.7981], ["Ni", "3a", 0, 0, 0.0489], ["Ni", "3a", 0, 0, 0.2498], ["Ni", "3a", 0, 0, 0.4481], ["Ni", "3a", 0, 0, 0.6479], ["Ni", "3a", 0, 0, 0.8477], ["Sn", "3a", 0, 0, 0.0985], ["Sn", "3a", 0, 0, 0.3015], ["Sn", "3a", 0, 0, 0.4977], ["Sn", "3a", 0, 0, 0.5987], ["Sn", "3a", 0, 0, 0.6987], ["Sn", "3a", 0, 0, 0.8963]], "relaxed_in": "r²SCAN", "before_relaxation": {"source": "a guess, made by putting other elements into another crystal's structure, and relaxing or resizing it with learned potentials", "space_group": "R3m", "cell": {"a": 4.296, "c": 52.871}, "sites": [["Mg", "3a", 0, 0, 0], ["Mg", "3a", 0, 0, 0.1976], ["Mg", "3a", 0, 0, 0.3986], ["Mg", "3a", 0, 0, 0.7983], ["Ni", "3a", 0, 0, 0.049], ["Ni", "3a", 0, 0, 0.2501], ["Ni", "3a", 0, 0, 0.4482], ["Ni", "3a", 0, 0, 0.6482], ["Ni", "3a", 0, 0, 0.8479], ["Sn", "3a", 0, 0, 0.0985], ["Sn", "3a", 0, 0, 0.3019], ["Sn", "3a", 0, 0, 0.4979], ["Sn", "3a", 0, 0, 0.5991], ["Sn", "3a", 0, 0, 0.6987], ["Sn", "3a", 0, 0, 0.8966]]}}, "notes_on_the_results": {"notes": ["The relaxed crystal is itself among the listed phases, one built by analogy with a form of Mg₄Pt₅Sn₆.", "No lower state came from starting with parallel or opposed spins."]}, "run_times": {"relaxation_and_ground_state": ["The learned potential PET-OMat, first guess at the structure, which DFT may not use (15 atoms): 11 s on 4 vCPUs (AMD EPYC).", "r²SCAN single point, 11 runs (15 atoms): from 16 s to 31 s (both of those: 128 k-points, spin-polarised, light settings) on 4 vCPUs (AMD EPYC), summing to 4.0 min.", "r²SCAN single point, 2 runs: 17 s (15 atoms, 361 k-points) and 44 s (30 atoms, 64 k-points, spin-polarised, light settings) on 16 vCPUs (AMD EPYC).", "r²SCAN relaxation, 2 runs (15 atoms): 14 s (169 k-points, 5 steps) and 19 s (361 k-points, 4 steps) on 16 vCPUs (AMD EPYC).", "r²SCAN single point with band energies (15 atoms, 196 k-points, bands at 88 k-points): 19 s on 16 vCPUs (AMD EPYC).", "r²SCAN single point with density of states (15 atoms, 100 k-points, 800-point k-mesh for the density of states): 18 s on 16 vCPUs (AMD EPYC).", "r²SCAN+SOC single point with density of states (15 atoms, 100 k-points, 800-point k-mesh for the density of states): 36 s on 16 vCPUs (AMD EPYC).", "Together these used 61 vCPU-minutes."]}}